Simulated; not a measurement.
{"formula": "Ag2HgSnSe4", "space_group": "Pmn2_1", "property": "point defect", "of": {"defect": "Ag vacancy"}, "method": {"name": "r²SCAN+rVV10 supercell at one k-point, searched from several starting structures in PBEsol, corrected for its size, and set against HSE06's band edges, with the energies of the states that are stable or nearly so from a larger supercell of 96 atoms", "program": "VASP 6.6.1, with our DFT code for the band edges and the permittivity, and pydefect 0.10.1 for the correction", "known_error": "This sort of defect wasn't checked systematically, but donors' levels deeper than 0.1 eV were 0.4 eV from measured ones on average, and anion vacancies' 0.6 eV; formation energies were 0.5 eV off for Schottky and Frenkel pairs, nearly all in halides, and a like calculation of neutral oxygen vacancies was 0.8 eV off; those tests had no larger supercell and no host whose gap r²SCAN closes."}, "notes": ["The remaining notes are on the crystal's structure and ground state.", "r²SCAN+rVV10 puts Cu's and Ag's filled d levels too high, so such a compound's gap is typically 0.6 to 1.1 eV too narrow, and can close."], "caution": "Some of these results are doubtful; see the notes after them.", "structure": {"cell": {"a": 8.386, "b": 7.45, "c": 7.073}, "sites": [["Ag", "4b", 0.2438, 0.1794, 0], ["Hg", "2a", 0, 0.3518, 0.4695], ["Sn", "2a", 0, 0.6678, 0.9791], ["Se", "2a", 0, 0.3489, 0.8529], ["Se", "2a", 0, 0.6828, 0.3408], ["Se", "4b", 0.2554, 0.1562, 0.3665]], "relaxed_in": "r²SCAN+rVV10", "starting_structure": "a measured one from the Crystallography Open Database"}, "values": {"host_band_gap_eV": 0.43, "stable_charges": [0, -1], "further_charges_may_be_stable": true, "transition_levels": [{"charges": "0/-1", "above_valence_band_eV": null, "below_conduction_band_eV": null}], "formation_energy_with_fermi_level_at_valence_band_top_eV": {"0": null, "-1": 0.61}, "formation_energy_with_fermi_level_in_mid_gap_eV": 0.39, "growth_for_these_energies": {"favours_the_defect": "most", "chemical_potentials_from_elements_at_0_K_eV": {"Ag": -0.17}, "in_equilibrium_with": ["the phases into which the crystal would decompose, in its place", "solid SnSe₂ from the Materials Project", "solid Ag₈SnSe₆ from the Materials Project", "solid AgSe₂ (structure by analogy)"]}, "opposite_growth": {"chemical_potentials_from_elements_at_0_K_eV": {"Ag": -0.1}, "in_equilibrium_with": ["the phases into which the crystal would decompose, in its place", "solid SnSe₂ from the Materials Project", "solid AgSnSe₂ from the Materials Project"], "adds_to_formation_energy_eV": 0.07}}, "ground_state": {"method": "r²SCAN+rVV10", "program": "our DFT code", "energy_above_hull_meV_per_atom": 14, "magnetic_order": "none"}, "notes_on_the_results": {"notes": ["Charges from +1 to −1 were calculated, in a supercell of 48 atoms whose images lie 10.3 Å apart. There, at one mean-value k-point, away from Γ, VASP relaxed six defect structures with PBEsol, and then, with r²SCAN+rVV10, the best at each charge that the defect held. A relaxation stops, often at its first step in the second functional, once it is predicted to gain under 4 meV more in the first or 8 meV in the second, and that gain is counted. One that runs out of steps may have up to 50 meV left. The size correction (after Kumagai and Oba) uses a static permittivity taken as 12.4 to 16.6 by axis. In our DFT code's perturbation theory with r²SCAN a polar vibration is too near zero in frequency to fix the permittivity, and that vibration is taken as real and very soft. That functional gives this crystal next to no gap, so the permittivity is a rough one, from a coarse k-mesh that avoids the points of high symmetry.", "Aligned by the mean electrostatic potential, HSE06's valence-band top lies 0.30 eV below r²SCAN+rVV10's, and its conduction-band bottom 0.09 eV above r²SCAN+rVV10's, whose gap is 0.04 eV with the supercell's settings. Since its bands meet or nearly do, r²SCAN+rVV10's edges needn't be the same states as HSE06's, so whatever rests on them is rough. Spin–orbit coupling is left out, and may narrow that gap by up to a few tenths of an eV. Unless it is said below, a deep level stays put while those edges move, so its depth changes by that edge's shift.", "With r²SCAN+rVV10, VASP also relaxed the states that are stable or nearly so in a larger supercell, of 96 atoms whose images lie 13.3 Å apart, and corrected them likewise. That changed their energies by −0.04 eV at −1. The results include those changes, while the structures and any other state's energy are the first cell's. Counting from the valence-band top, the first cell alone gave (0/−1) not settled.", "The level (0/−1) isn't settled: at a charge of 0, no state was found that holds its hole, but with a calculated band mass of 5.7 free-electron masses that would be bound too tightly for a hydrogen-like model. It isn't known whether the defect can turn positive.", "At a charge of −1, its 4 nearest Se (at first 2.60 to 2.67 Å away) move about 0.25 Å inwards.", "These energies put the crystal 14 meV per atom above its competing phases of other formulas, which is within the functional's error, so it is taken as level with them, which narrows the chemical potentials' range or fixes them.", "These further numbers aren't settled. With a calculated band mass of 5.7 free-electron masses, a hydrogen-like model would bind the hole at a charge of 0 by roughly 0.36 eV, though it doesn't hold for so tight an orbit.", "These numbers aren't settled, and are only for information. With the Fermi level at the valence-band top, the formation energy came out at 0.45 eV or less at a charge of 0. A bound isn't a run's energy, but that of the next charge with a weakly bound carrier added.", "With so narrow a gap in r²SCAN the bands are far from parabolic, so the band mass is rough, and so is a shallow level's depth."]}, "run_times": {"this_property": ["Our DFT code, r²SCAN single point, 2 runs (16 atoms): 23 s (24 k-points) and 72 s (200 k-points) on 4 vCPUs (Intel Xeon).", "Our DFT code, r²SCAN single point with band energies (16 atoms, 120 k-points, bands at 127 k-points): 4 s on one H100 GPU.", "Our DFT code, r²SCAN single point with band energies, 2 runs (16 atoms, 120 k-points): 14 s (bands at 20 k-points) and 31 s (bands at 18 k-points) on 16 vCPUs.", "Our DFT code, r²SCAN single point with band energies (16 atoms, 54 k-points, bands at 4 k-points): 40 s on 4 vCPUs (Intel Xeon).", "Our DFT code, HSE06 single point with band energies, 2 runs (16 atoms, 36 k-points): 3.4 min (bands at 4 k-points) and 12 min (bands at 3 k-points) on 16 vCPUs (AMD EPYC).", "Our DFT code, HSE06 single point (16 atoms, 36 k-points): 9.7 min on 16 vCPUs (Intel Xeon).", "Our DFT code, r²SCAN DFPT permittivity and Born charges with their ground state (16 atoms, 3×3×3 k-mesh): 6.3 min on 16 vCPUs (AMD EPYC).", "Our DFT code, r²SCAN DFPT Γ-point phonons with their ground state (16 atoms, 3×3×3 k-mesh): 76 min on 16 vCPUs (AMD EPYC).", "pydefect, finite-size charge corrections, 6 runs: 2 to 3 s each on 4 vCPUs, summing to 14 s.", "Its runs, timed or not, include those on the perfect crystal, and any on an element, but not those behind its hull of competing phases."]}}